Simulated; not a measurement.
{"formula": "MoCr2MnAl2", "space_group": "P4mm", "property": "surface energy and work function", "of": {"face": "(1 0 1)", "terminations": ["CrMn0.5 (out of CrMn), with 2 Al at 0.95 Å beneath it as cut", "0.5 Mn (out of CrMn), with MoCr at 0.99 Å beneath it as cut"]}, "method": {"name": "r²SCAN on a slab", "program": "dft", "known_error": "In our r²SCAN tests on four faces of Fe and Ni, work functions were 0.25 to 1.0 eV too low, and Fe's mean surface energy matched measurement; other magnets' are untested."}, "notes": ["The slab was started in the crystal's magnetic order, and no other was tried at the face.", "The surface stress is rough: in our test on one face of a metal, it went from 0.8 to 1.9 N/m with the mesh and the thickness.", "The moments are sizes, for each element's outermost atoms, however deep those lie. Each is within a sphere whose radius is about 0.4 of its atom's shortest bond, so a change in that bond at the face changes the value by that alone.", "The cut shares one plane's atoms unevenly between the two sides, and a face that ends in a whole plane can have very different values.", "The slab's two sides differ, so its energy and stress are their means, and any pair of numbers is in the order of the terminations.", "The slab is bare and stoichiometric. A learned potential (PET-OMat) chose its cut and starting positions, from which r²SCAN relaxed it, with its middle held. A reconstruction may have been missed, and no other thickness was tried.", "The remaining notes are on the crystal's structure and ground state.", "r²SCAN puts the magnetic metals Cr, Fe and Co too low in energy beside many of their compounds, so one that has been made can seem unstable, most of all where that element is among its competing phases.", "r²SCAN can give a metal moments that are too large, or that the real one lacks, and can choose the wrong order.", "r²SCAN's large moments on Cr made several metals' volumes over 5% too large in our tests."], "structure": {"cell": {"a": 3.082, "c": 8.827}, "sites": [["Mo", "1a", 0, 0, 0], ["Cr", "1a", 0, 0, 0.3576], ["Cr", "1b", 0.5, 0.5, 0.5041], ["Mn", "1b", 0.5, 0.5, 0.8421], ["Al", "1a", 0, 0, 0.6786], ["Al", "1b", 0.5, 0.5, 0.1768]], "relaxed_in": "r²SCAN", "starting_structure": "a calculated one, made by putting other elements into a structure from the Materials Project or the Crystallography Open Database and relaxing it with the learned potential PET-OMat", "slab": {"atoms": 48, "thickness_A": 11.6, "surface_cell": {"a": 3.08, "b": 18.7, "gamma": 90.0}}}, "values": {"mean_surface_energy_J_per_m2": 2.22, "work_function_eV": [3.86, 3.87], "mean_tensile_surface_stress_averaged_over_directions_N_per_m": 1.5, "outer_atoms_move_out_from_slab_middle_A": [{"Mn": 0.04, "Cr": 0.05}, {"Mn": 0.06}], "moment_within_spheres_of_topmost_atoms_μB": [{"Mn": 3.9, "Cr": 3.59, "Mo": 0.83}, {"Mn": 3.85, "Cr": 3.52, "Mo": 1.14}], "their_moment_within_spheres_in_the_crystal_μB": [{"Mn": 2.67, "Cr": 2.73, "Mo": 0.83}, {"Mn": 2.67, "Cr": 2.46, "Mo": 0.83}]}, "ground_state": {"method": "r²SCAN", "program": "dft", "energy_above_hull_meV_per_atom": 96, "magnetic_order": "ferrimagnetic"}, "notes_on_the_results": {"notes": ["The cut breaks 13.9 Cr–Al (2.67 to 2.70 Å), 8.7 Mn–Al (2.61 to 2.95 Å), 6.9 Al–Al (3.08 Å), 6.9 Cr–Cr (2.53 Å), 6.9 Mo–Al (2.68 Å), 6.9 Mo–Mn (2.59 Å), 3.5 Mo–Cr (3.16 Å), 3.5 Mo–Mo (3.08 Å) and 1.7 Cr–Mn (2.98 Å) bonds per nm², for the two new faces together.", "Another cut of this face gives 2.19 J/m², as the mean of its two sides."]}, "run_times": {"this_property": ["The learned potential PET-OMat, first guess at the structure, which DFT may not use (6 atoms): 9 s on 4 vCPUs (AMD EPYC).", "The learned potential PET-OMat, screening and relaxations of candidate slabs, 3 runs (at most 96 atoms): from 47 s (1 face) to 2.8 min (14 faces) on 16 vCPUs (AMD EPYC), summing to 4.5 min.", "r²SCAN relaxation in a fixed cell, 6 runs (spin-polarised, cell with vacuum): from 51 s (12 atoms, 144 k-points, 4 steps) to 58 min (48 atoms, 36 k-points, 5 steps) on 16 vCPUs (AMD EPYC), summing to 1.9 h.", "r²SCAN single point, 11 runs (spin-polarised): from 38 s (12 atoms, 324 k-points, cell with vacuum) to 41 min (48 atoms, 72 k-points, cell with vacuum) on 16 vCPUs, summing to 87 min.", "Together these used 56 vCPU-hours.", "These runs were for 6 cuts of its faces together."]}}